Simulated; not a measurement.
{"formula": "YTaFe4", "space_group": "F-43m", "property": "electric field gradients and quadrupole couplings", "method": {"name": "r²SCAN", "program": "dft", "known_error": "In our tests on 74 crystals, none a known magnet or with a U, 83 quadrupole couplings lay typically 10% from the measured ones, but small ones can be far off, and in four salts with nearly degenerate d orbitals Fe's Mössbauer splittings were mostly 1.6 to 3 times too large."}, "notes": ["The gradients are for atoms at rest. Vzz is the tensor's principal value of largest size.", "Spin–orbit coupling is left out, which can move the gradients at and beside Ta. In our tests it moved some heavy elements' by next to nothing, and Bi's in Bi₂Se₃ by over half.", "The gradients are those of the magnetic state, whose order, uneven filling of the orbitals or slight distortion can give a site a gradient or an asymmetry that the structure's symmetry forbids. Where it makes a site's atoms differ, the largest is given.", "The remaining notes are on the crystal's structure and ground state.", "r²SCAN puts the magnetic metals Cr, Fe and Co too low in energy beside many of their compounds, so one that has been made can seem unstable, most of all where that element is among its competing phases.", "The magnetic orders were compared without spin–orbit coupling, which is strong on Ta, and can change which is lowest.", "r²SCAN can give a metal moments that are too large, or that the real one lacks, and can choose the wrong order."], "structure": {"cell": {"a": 7.11}, "sites": [["Y", "4a", 0, 0, 0], ["Ta", "4c", 0.25, 0.25, 0.25], ["Fe", "16e", 0.6246, 0.6246, 0.6246]], "relaxed_in": "r²SCAN", "starting_structure": "a calculated one from the Alexandria database"}, "values": {"sites": {"Y": {"Vzz_1e21_V_per_m2": 0.0}, "Ta": {"Vzz_1e21_V_per_m2": 0.0}, "Fe": {"Vzz_1e21_V_per_m2": -6.1, "asymmetry": 0.0, "Vzz_axis": "along ⟨111⟩"}}}, "ground_state": {"method": "r²SCAN", "program": "dft", "energy_above_hull_meV_per_atom": 100, "magnetic_order": "ferrimagnetic"}, "notes_on_the_results": {"notes": ["Among the atoms of Fe, Vzz lies along 4 different directions.", "By Löwdin's projections, Fe's d orbitals hold 6.74 electrons, and dxy + dx²−y² − (dxz + dyz)/2 − dz² is −0.09, with z along the axis of Vzz. These counts move charge from anions to cations, so they compare only between sites with like neighbours, and to about 0.03 electron. A positive imbalance makes Vzz more positive, but uneven p orbitals, which aren't counted, often outweigh it."]}, "run_times": {"this_property": ["r²SCAN single point with electric field gradients, 2 runs (6 atoms, spin-polarised): 58 s (13×13×13 k-mesh) and 84 s (16×16×16 k-mesh) on 4 vCPUs (AMD EPYC).", "r²SCAN single point (6 atoms, 1,024 k-points, spin-polarised): 35 s on 4 vCPUs (AMD EPYC).", "Together these used 12 vCPU-minutes."]}}